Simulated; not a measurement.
{"formula": "YCo2Al3", "space_group": "Cmcm", "property": "magnetic ground state among collinear orders", "method": {"name": "r²SCAN", "program": "dft", "known_error": "On metals of V to Ni other than oxides and halides in our tests, it told rightly whether a magnet has a net moment or is an antiferromagnet in 82 of 96, made strong magnets' net moments 14% too large on average, and gave moments to 13 of 22 that have no magnetic order. Its competing phases and elements may have used any of our builds. Put on one zero, their energies agreed within 0.13 meV per atom in nine of ten, but about one magnetic run in fifty ended in another state."}, "notes": ["The moments are spins alone, and a site's is that within a sphere whose radius is about 0.4 of its atom's shortest bond.", "r²SCAN puts the magnetic metals Cr, Fe and Co too low in energy beside many of their compounds, so one that has been made can seem unstable, most of all where that element is among its competing phases.", "Plain r²SCAN's moments in the antiferromagnetic metals that we tested were about right where the measured ones are large, but 1 to 2 μB too high where those are about 2 μB or less. Plain r²SCAN also gives moments, small or large, to many metals that have no magnetic order."], "caution": "Some of these results are doubtful; see the notes after them.", "structure": {"cell": {"a": 9.31, "b": 7.757, "c": 5.237}, "sites": [["Y", "4c", 0, 0.1435, 0.25], ["Co", "8e", 0.2851, 0, 0], ["Al", "4c", 0, 0.5314, 0.25], ["Al", "8g", 0.1882, 0.7761, 0.25]], "relaxed_in": "r²SCAN", "starting_structure": "a calculated one from the Alexandria database"}, "values": {"magnetic_order": "antiferromagnetic", "kind_of_order_is_decided_in_this_method": false, "net_moment_μB_per_formula_unit": 0.0, "site_moments_μB": {"Co": [0.58, -0.58]}, "list_of_orders": [{"order": "the ground state's order (spins opposed in all of the Co–Co pairs at 2.61 Å)", "energy_meV_per_magnetic_atom": -2.5}, {"order": "no moments", "energy_meV_per_magnetic_atom": 0}]}, "ground_state": {"method": "r²SCAN", "program": "dft", "energy_above_hull_meV_per_atom": 82}, "notes_on_the_results": {"notes": ["By their coarse meshes of k-points, the list's energies can be several meV off.", "Another structure of this formula, one built by analogy with a form of YNi₂Al₃, in space group P6/mmm, lies 25 meV per atom below the crystal.", "The magnetic order is undecided, since the lowest states are too close to rank with confidence. The values are for one of them. Spins are opposed in all of the Co–Co pairs at 2.62 Å. The spins form alternating (111) layers, 2.0 Å apart. DFT often gives a metal weak moments that the real one lacks, so this one's may not be real.", "This is the lowest state found from 19 collinear starts. The list's distances and energies, per Co, are from rougher runs with fewer k-points, on the structure relaxed from parallel spins. With the two compared states relaxed and with the full k-points, this state lies 3.3 meV per Co below the state without moments."]}}